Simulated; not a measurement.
{"formula": "SrMoO4", "space_group": "P2_1/c", "property": "infrared spectrum", "method": {"name": "r²SCAN, from the harmonic vibrations at Γ and the Born charges", "program": "dft", "known_error": "In our tests of r²SCAN on 200 measured infrared and Raman lines of 41 crystals, half of the frequencies were within 1.6% and nine in ten within 7%, soft ones worst, but no intensity was compared with a measurement."}, "notes": ["By symmetry, the optical modes are 18Ag + 18Bg, seen in Raman spectra alone; and 17Au + 16Bu, seen in infrared spectra alone.", "Only a few kinds of bond are examined in naming a mode's motion, so it may also stretch others.", "The lines are at their harmonic, transverse frequencies. Stability away from Γ wasn't calculated. Intensities are areas, averaged over directions and for a mole of the formula as it's written. A relative one has the largest as 100, and is null where symmetry forbids the line. Brackets give the direction of the field that is absorbed. Only the main shares of the kinetic energy are given.", "The remaining notes are on the crystal's structure and ground state.", "In a wide-gap oxide of Ti, V, Nb, Ta, Mo or W, the gap in r²SCAN is typically 0 to 15% below the measured edge of absorption, by our tests."], "structure": {"cell": {"a": 7.088, "b": 7.521, "c": 8.726, "beta": 126.66}, "sites": [["Sr", "4e", 0.1727, 0.1522, 0.2731], ["Mo", "4e", 0.3152, 0.6653, 0.1965], ["O", "4e", 0.1239, 0.6498, 0.6116], ["O", "4e", 0.1845, 0.0025, 0.7486], ["O", "4e", 0.3373, 0.6043, 0.0128], ["O", "4e", 0.392, 0.2188, 0.113]], "relaxed_in": "r²SCAN", "starting_structure": "a guess, made by putting other elements into another crystal's structure, and relaxing or resizing it with learned potentials"}, "values": {"infrared_active_lines": 33, "strongest_line_cm-1": 823, "its_intensity_km_per_mol": 856, "total_intensity_km_per_mol": 3322, "highest_polar_longitudinal_frequency_cm-1": 938, "lines": [{"frequency_cm-1": 46, "symmetry": "Bg", "relative_intensity": null, "raman_active": true, "kinetic_energy": "O 55%, Sr 37%"}, {"frequency_cm-1": 58, "symmetry": "Ag", "relative_intensity": null, "raman_active": true, "kinetic_energy": "Sr 48%, Mo 27%, O 25%"}, {"frequency_cm-1": 63, "symmetry": "Bg", "relative_intensity": null, "raman_active": true, "kinetic_energy": "Mo 39%, O 35%, Sr 26%"}, {"frequency_cm-1": 66, "symmetry": "Bu (⊥ b)", "relative_intensity": 1, "raman_active": false, "kinetic_energy": "Sr 37%, O 34%, Mo 29%"}, {"frequency_cm-1": 73, "symmetry": "Au (∥ b)", "relative_intensity": 0, "raman_active": false, "kinetic_energy": "Sr 56%, Mo 25%, O 19%"}, {"frequency_cm-1": 79, "symmetry": "Ag", "relative_intensity": null, "raman_active": true, "kinetic_energy": "Mo 38%, Sr 37%, O 26%", "motion": "shifts MoO₄ groups"}, {"frequency_cm-1": 80, "symmetry": "Au (∥ b)", "relative_intensity": 0, "raman_active": false, "kinetic_energy": "O 72%, Mo 22%"}, {"frequency_cm-1": 95, "symmetry": "Ag", "relative_intensity": null, "raman_active": true, "kinetic_energy": "Mo 42%, O 36%, Sr 22%", "motion": "shifts MoO₄ groups"}, {"frequency_cm-1": 95, "symmetry": "Bg", "relative_intensity": null, "raman_active": true, "kinetic_energy": "O 43%, Sr 34%, Mo 23%"}, {"frequency_cm-1": 96, "symmetry": "Au (∥ b)", "relative_intensity": 1, "raman_active": false, "kinetic_energy": "Sr 51%, Mo 27%, O 22%"}, {"frequency_cm-1": 100, "symmetry": "Bg", "relative_intensity": null, "raman_active": true, "kinetic_energy": "Sr 47%, Mo 29%, O 25%"}, {"frequency_cm-1": 109, "symmetry": "Ag", "relative_intensity": null, "raman_active": true, "kinetic_energy": "O 53%, Sr 27%, Mo 20%"}, {"frequency_cm-1": 111, "symmetry": "Bu (⊥ b)", "relative_intensity": 9, "raman_active": false, "kinetic_energy": "O 39%, Sr 36%, Mo 25%"}, {"frequency_cm-1": 118, "symmetry": "Ag", "relative_intensity": null, "raman_active": true, "kinetic_energy": "Sr 72%, Mo 16%"}, {"frequency_cm-1": 119, "symmetry": "Bg", "relative_intensity": null, "raman_active": true, "kinetic_energy": "O 57%, Sr 37%"}, {"frequency_cm-1": 124, "symmetry": "Bu (⊥ b)", "relative_intensity": 1, "raman_active": false, "kinetic_energy": "O 85%", "motion": "turns MoO₄ groups"}, {"frequency_cm-1": 126, "symmetry": "Au (∥ b)", "relative_intensity": 0, "raman_active": false, "kinetic_energy": "Sr 49%, Mo 28%, O 24%"}, {"frequency_cm-1": 131, "symmetry": "Ag", "relative_intensity": null, "raman_active": true, "kinetic_energy": "Sr 59%, O 20%, Mo 20%"}, {"frequency_cm-1": 135, "symmetry": "Bu (⊥ b)", "relative_intensity": 15, "raman_active": false, "kinetic_energy": "Sr 69%, O 21%"}, {"frequency_cm-1": 142, "symmetry": "Bg", "relative_intensity": null, "raman_active": true, "kinetic_energy": "Mo 35%, Sr 35%, O 30%", "motion": "shifts MoO₄ groups"}, {"frequency_cm-1": 143, "symmetry": "Au (∥ b)", "relative_intensity": 8, "raman_active": false, "kinetic_energy": "Sr 53%, O 32%"}, {"frequency_cm-1": 149, "symmetry": "Bu (⊥ b)", "relative_intensity": 7, "raman_active": false, "kinetic_energy": "Sr 49%, Mo 26%, O 25%"}, {"frequency_cm-1": 151, "symmetry": "Ag", "relative_intensity": null, "raman_active": true, "kinetic_energy": "O 70%, Mo 18%", "motion": "turns MoO₄ groups"}, {"frequency_cm-1": 151, "symmetry": "Au (∥ b)", "relative_intensity": 3, "raman_active": false, "kinetic_energy": "O 57%, Sr 31%"}, {"frequency_cm-1": 158, "symmetry": "Bg", "relative_intensity": null, "raman_active": true, "kinetic_energy": "O 44%, Mo 38%, Sr 19%", "motion": "shifts MoO₄ groups"}, {"frequency_cm-1": 174, "symmetry": "Ag", "relative_intensity": null, "raman_active": true, "kinetic_energy": "O 74%, Sr 17%", "motion": "turns MoO₄ groups"}, {"frequency_cm-1": 175, "symmetry": "Bg", "relative_intensity": null, "raman_active": true, "kinetic_energy": "O 47%, Sr 42%"}, {"frequency_cm-1": 181, "symmetry": "Au (∥ b)", "relative_intensity": 0, "raman_active": false, "kinetic_energy": "O 73%, Mo 15%", "motion": "turns MoO₄ groups"}, {"frequency_cm-1": 183, "symmetry": "Bu (⊥ b)", "relative_intensity": 1, "raman_active": false, "kinetic_energy": "O 69%, Sr 29%", "motion": "turns MoO₄ groups"}, {"frequency_cm-1": 191, "symmetry": "Au (∥ b)", "relative_intensity": 0, "raman_active": false, "kinetic_energy": "O 84%", "motion": "turns MoO₄ groups"}, {"frequency_cm-1": 194, "symmetry": "Bg", "relative_intensity": null, "raman_active": true, "kinetic_energy": "O 67%, Sr 22%", "motion": "turns MoO₄ groups"}, {"frequency_cm-1": 211, "symmetry": "Bu (⊥ b)", "relative_intensity": 1, "raman_active": false, "kinetic_energy": "O 93%", "motion": "turns MoO₄ groups"}, {"frequency_cm-1": 214, "symmetry": "Ag", "relative_intensity": null, "raman_active": true, "kinetic_energy": "O 94%", "motion": "turns MoO₄ groups"}, {"frequency_cm-1": 275, "symmetry": "Au (∥ b)", "relative_intensity": 5, "raman_active": false, "kinetic_energy": "O 91%", "motion": "bends MoO₄ groups"}, {"frequency_cm-1": 281, "symmetry": "Bu (⊥ b)", "relative_intensity": 2, "raman_active": false, "kinetic_energy": "O 92%", "motion": "bends MoO₄ groups"}, {"frequency_cm-1": 285, "symmetry": "Au (∥ b)", "relative_intensity": 4, "raman_active": false, "kinetic_energy": "O 84%, Mo 15%", "motion": "bends MoO₄ groups"}, {"frequency_cm-1": 293, "symmetry": "Bg", "relative_intensity": null, "raman_active": true, "kinetic_energy": "O 93%", "motion": "bends MoO₄ groups"}, {"frequency_cm-1": 302, "symmetry": "Ag", "relative_intensity": null, "raman_active": true, "kinetic_energy": "O 85%, Mo 15%", "motion": "bends MoO₄ groups"}, {"frequency_cm-1": 323, "symmetry": "Bg", "relative_intensity": null, "raman_active": true, "kinetic_energy": "O 95%", "motion": "bends MoO₄ groups"}, {"frequency_cm-1": 330, "symmetry": "Ag", "relative_intensity": null, "raman_active": true, "kinetic_energy": "O 98%", "motion": "bends MoO₄ groups"}, {"frequency_cm-1": 331, "symmetry": "Bu (⊥ b)", "relative_intensity": 4, "raman_active": false, "kinetic_energy": "O 92%", "motion": "bends MoO₄ groups"}, {"frequency_cm-1": 334, "symmetry": "Ag", "relative_intensity": null, "raman_active": true, "kinetic_energy": "O 97%", "motion": "bends MoO₄ groups"}, {"frequency_cm-1": 344, "symmetry": "Au (∥ b)", "relative_intensity": 0, "raman_active": false, "kinetic_energy": "O 97%", "motion": "bends MoO₄ groups"}, {"frequency_cm-1": 354, "symmetry": "Bg", "relative_intensity": null, "raman_active": true, "kinetic_energy": "O 90%", "motion": "bends MoO₄ groups"}, {"frequency_cm-1": 357, "symmetry": "Ag", "relative_intensity": null, "raman_active": true, "kinetic_energy": "O 87%", "motion": "bends MoO₄ groups"}, {"frequency_cm-1": 358, "symmetry": "Bu (⊥ b)", "relative_intensity": 2, "raman_active": false, "kinetic_energy": "O 87%", "motion": "bends MoO₄ groups"}, {"frequency_cm-1": 359, "symmetry": "Au (∥ b)", "relative_intensity": 0, "raman_active": false, "kinetic_energy": "O 96%", "motion": "bends MoO₄ groups"}, {"frequency_cm-1": 367, "symmetry": "Bu (⊥ b)", "relative_intensity": 8, "raman_active": false, "kinetic_energy": "O 83%, Mo 17%", "motion": "bends MoO₄ groups"}, {"frequency_cm-1": 372, "symmetry": "Bg", "relative_intensity": null, "raman_active": true, "kinetic_energy": "O 88%", "motion": "bends MoO₄ groups"}, {"frequency_cm-1": 374, "symmetry": "Bu (⊥ b)", "relative_intensity": 8, "raman_active": false, "kinetic_energy": "O 90%", "motion": "bends MoO₄ groups"}, {"frequency_cm-1": 382, "symmetry": "Ag", "relative_intensity": null, "raman_active": true, "kinetic_energy": "O 81%, Mo 17%", "motion": "bends MoO₄ groups"}, {"frequency_cm-1": 386, "symmetry": "Bg", "relative_intensity": null, "raman_active": true, "kinetic_energy": "O 93%", "motion": "bends MoO₄ groups"}, {"frequency_cm-1": 407, "symmetry": "Au (∥ b)", "relative_intensity": 0, "raman_active": false, "kinetic_energy": "O 85%", "motion": "bends MoO₄ groups"}, {"frequency_cm-1": 821, "symmetry": "Bu (⊥ b)", "relative_intensity": 62, "raman_active": false, "kinetic_energy": "O 79%, Mo 21%", "motion": "stretches Mo–O antisymmetrically"}, {"frequency_cm-1": 822, "symmetry": "Ag", "relative_intensity": null, "raman_active": true, "kinetic_energy": "O 79%, Mo 21%", "motion": "stretches Mo–O antisymmetrically"}, {"frequency_cm-1": 823, "symmetry": "Au (∥ b)", "relative_intensity": 100, "raman_active": false, "kinetic_energy": "O 80%, Mo 20%", "motion": "stretches Mo–O antisymmetrically"}, {"frequency_cm-1": 835, "symmetry": "Bg", "relative_intensity": null, "raman_active": true, "kinetic_energy": "O 78%, Mo 22%", "motion": "stretches Mo–O antisymmetrically"}, {"frequency_cm-1": 836, "symmetry": "Bu (⊥ b)", "relative_intensity": 79, "raman_active": false, "kinetic_energy": "O 80%, Mo 20%", "motion": "stretches Mo–O antisymmetrically"}, {"frequency_cm-1": 836, "symmetry": "Ag", "relative_intensity": null, "raman_active": true, "kinetic_energy": "O 80%, Mo 20%", "motion": "stretches Mo–O antisymmetrically"}, {"frequency_cm-1": 850, "symmetry": "Au (∥ b)", "relative_intensity": 2, "raman_active": false, "kinetic_energy": "O 80%, Mo 20%", "motion": "stretches Mo–O antisymmetrically"}, {"frequency_cm-1": 854, "symmetry": "Ag", "relative_intensity": null, "raman_active": true, "kinetic_energy": "O 82%, Mo 18%", "motion": "stretches Mo–O antisymmetrically"}, {"frequency_cm-1": 864, "symmetry": "Bu (⊥ b)", "relative_intensity": 60, "raman_active": false, "kinetic_energy": "O 80%, Mo 19%", "motion": "stretches Mo–O antisymmetrically"}, {"frequency_cm-1": 869, "symmetry": "Au (∥ b)", "relative_intensity": 0, "raman_active": false, "kinetic_energy": "O 80%, Mo 20%", "motion": "stretches Mo–O antisymmetrically"}, {"frequency_cm-1": 880, "symmetry": "Bg", "relative_intensity": null, "raman_active": true, "kinetic_energy": "O 81%, Mo 19%", "motion": "stretches Mo–O antisymmetrically"}, {"frequency_cm-1": 898, "symmetry": "Bg", "relative_intensity": null, "raman_active": true, "kinetic_energy": "O 81%, Mo 18%", "motion": "stretches Mo–O antisymmetrically"}, {"frequency_cm-1": 919, "symmetry": "Bu (⊥ b)", "relative_intensity": 1, "raman_active": false, "kinetic_energy": "O 100%", "motion": "stretches Mo–O symmetrically"}, {"frequency_cm-1": 923, "symmetry": "Au (∥ b)", "relative_intensity": 0, "raman_active": false, "kinetic_energy": "O 99%", "motion": "stretches Mo–O symmetrically"}, {"frequency_cm-1": 927, "symmetry": "Ag", "relative_intensity": null, "raman_active": true, "kinetic_energy": "O 99%", "motion": "stretches Mo–O symmetrically"}, {"frequency_cm-1": 928, "symmetry": "Bg", "relative_intensity": null, "raman_active": true, "kinetic_energy": "O 98%", "motion": "stretches Mo–O symmetrically"}]}, "ground_state": {"method": "r²SCAN", "program": "dft", "energy_above_hull_meV_per_atom": 53, "magnetic_order": "none"}, "notes_on_the_results": {"notes": ["The Born charges, as means over directions and each element's atoms, are 2.78 for Sr, 3.75 for Mo and −1.63 for O. A line's dipole needn't follow from the mean Born charges, since their principal values run from −3.04 to −0.76 for O.", "The remaining notes are on the crystal's structure and ground state.", "The crystal lies 53 meV per atom above another structure of this formula, one from the Materials Project in space group I4_1/a."]}, "run_times": {"this_property": ["r²SCAN DFPT Γ-point phonons, permittivity and Born charges with their ground state (24 atoms, 30 k-points, further k-points of its own for the field's response): 71 s on 16 vCPUs (AMD EPYC)."]}}